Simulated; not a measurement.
{"formula": "SiC", "space_group": "F-43m", "property": "thermal expansion", "method": {"name": "the quasi-harmonic approximation to first order (Grüneisen's relation), by finite displacements in r²SCAN", "program": "The DFT code for the forces and stresses, with our own scripts for the phonons and their sums", "known_error": "In our test of r²SCAN on 31 insulators without moments, mostly simple and all bonded in three dimensions, the mean coefficient near 300 K was typically 9% from the measured one, and nine in ten were within 20%."}, "notes": ["The phonons are frozen waves at 5 special wavevectors, in supercells of up to 8 atoms, with the crystal pulled and pushed by up to 0.8%.", "The modes and the stiffness are kept as at 0 K, so above 300 K a real crystal's coefficient usually rises further than these do.", "The full quasi-harmonic approximation, which lets the crystal soften as it swells, tends to overshoot in insulators. Here it takes each frequency as a straight line in the strain, which raised its value by 1 to 8% in our test on seven cubic crystals.", "In our test, a finer set of wavevectors typically moved the Grüneisen parameter of a group of modes by under 0.1, but by up to 0.4, and its mean frequency by up to 6%.", "Left out are defects, melting and other changes of phase, and any anharmonicity beyond the modes' shift with strain.", "A mean coefficient is over the directions, and at one temperature unless a range is named. The bulk moduli are Reuss's bound. Those at 0 and 300 K are the static lattice's at those temperatures' volumes, so they have only the softening that comes from swelling. The modes are grouped by frequency, and their Grüneisen parameters are weighted by heat capacity. Those, the thermal pressures and any compliances are at the volume of 0 K with zero-point motion, and the mean coefficient is the thermal pressure over three times the modulus there.", "The remaining notes are on the crystal's structure and ground state.", "The gap in r²SCAN is typically 20 to 30% too narrow, by our tests."], "caution": "The crystal's structure or ground state is in some doubt; see the notes after the results.", "values": {"mean_linear_expansion_at_300_K_1e-6_per_K": 2.5, "mean_linear_expansion_by_temperature_1e-6_per_K": {"100 K": 0.2, "200 K": 1.2, "300 K": 2.5, "400 K": 3.4, "500 K": 4.0, "700 K": 4.6, "1000 K": 5.0, "1300 K": 5.2}, "mean_linear_expansion_from_300_to_1000_K_1e-6_per_K": 4.3, "fully_quasi_harmonic_expansion_at_300_K_1e-6_per_K": 2.5, "mean_gruneisen_parameter_at_300_K": 0.77, "mean_frequency_by_third_of_the_modes_cm-1": {"lowest": 340, "middle": 632, "highest": 827}, "gruneisen_parameter_by_third_of_the_modes": {"lowest": 0.4, "middle": 1.0, "highest": 1.2}, "part_of_mean_expansion_by_third_of_the_modes_1e-6_per_K": {"lowest": 0.7, "middle": 1.0, "highest": 0.8}, "thermal_pressure_at_300_K_MPa_per_K": 1.6, "zero_point_swelling_percent_of_volume": 0.81, "volume_at_300_K_Å3_per_atom": 10.43, "density_at_300_K_g_per_cm3": 3.19, "static_bulk_modulus_GPa": 227, "bulk_modulus_at_0_K_GPa": 222, "bulk_modulus_at_300_K_GPa": 221, "heat_capacity_at_constant_pressure_at_300_K_J_per_K_mol_atoms": 13.4, "specific_heat_at_300_K_J_per_g_K": 0.669}, "measured": ["The measured bulk modulus is 225 GPa (quoted by Jiang et al., Scientific Reports, 2017).", "The measured heat capacity is 13.45 J/(K·mol of atoms), at 298.15 K, from a thermochemical table (quoted by the CRC Handbook of Chemistry and Physics, 2000).", "The measured linear thermal expansion is 2.77 × 10⁻⁶/K, at 300 K (quoted by Adachi, Properties of Semiconductor Alloys, 2009).", "Measured on SiC (phase not stated): Grüneisen parameter 0.76 (high-temperature value, thermal expansion).", "Measured on SiC (phase not stated): Grüneisen parameter 0.76 (300 K).", "Measured: bulk modulus 218 GPa (3C, XRD).", "Measured: bulk modulus 225 GPa (cubic).", "Measured: bulk modulus 221 GPa (zinc-blende (B3, 3C), powder, 300 K, in situ synchrotron XRD).", "Measured: density 3.211 g/cm³ (3C).", "Measured: density 3.21 g/cm³ (β (3C), 293 K).", "Measured: density 3.2 g/cm³ (β, powder).", "Measured: heat capacity 13.8 J/(K·mol of atoms) (β, 298 K, whisker).", "Measured: heat capacity 27 J/(mol K) (3C, 298 K).", "Measured: heat capacity 26.8 J/(mol K) (β, 298.15 K).", "Measured: linear thermal expansion coefficient 4.4 10⁻⁶/K (β, ceramic, sintered with B and C additives).", "Measured: linear thermal expansion coefficient 4.5 10⁻⁶/K (β).", "Measured: volume 10.35 Å³/atom (diffraction)."], "structure": {"cell": {"a": 4.356}, "sites": [["Si", "4a", 0, 0, 0], ["C", "4c", 0.25, 0.25, 0.25]], "relaxed_in": "r²SCAN", "starting_structure": "a measured one from the Crystallography Open Database"}, "ground_state": {"method": "r²SCAN", "program": "dft", "energy_above_hull_meV_per_atom": 0, "magnetic_order": "none"}, "notes_on_the_results": {"notes": ["The wavevectors were chosen by the learned potentials PET-OMAD and PET-MAD, which give 2.5 and 2.7 × 10⁻⁶/K for the mean coefficient, on structures that the potentials relaxed and DFT didn't. In our tests such a set typically missed a denser one's mean coefficient by 1%, and one time in ten by 4%.", "No mode at these wavevectors has a negative Grüneisen parameter.", "In DFT the crystal passes our test of stability at the wavevectors that give these numbers, near the volume that zero-point motion gives it. It is stable throughout the zone in the learned potentials PET-OMAD, PET-MAD and PET-OMat, on structures that the potentials relaxed and DFT didn't.", "A separate calculation of its harmonic spectrum, by frozen waves, found no imaginary mode at its own wavevectors.", "The remaining notes are on the crystal's structure and ground state.", "One structure of this formula that might lie lower, SiC (space group R3m, with 98 atoms in its primitive cell), went uncalculated, so the energy above the hull may be too low."]}, "run_times": {"this_property": ["The learned potential PET-OMAD, relaxation, and quasi-harmonic phonons in supercells (2-atom unit cell): 23 s on 4 vCPUs (AMD EPYC).", "The learned potential PET-MAD, relaxation, and quasi-harmonic phonons in supercells (2-atom unit cell): 33 s on 4 vCPUs (AMD EPYC).", "The learned potential PET-OMat, relaxation, and quasi-harmonic phonons in supercells (2-atom unit cell): 23 s on 4 vCPUs (AMD EPYC).", "r²SCAN single point, 26 runs: from 1 s (2 atoms, 10×10×10 k-mesh) to 31 s (8 atoms, 240 k-points) on 4 vCPUs (Intel Xeon), summing to 5.8 min.", "Together these used 29 vCPU-minutes."]}}